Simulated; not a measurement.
{"property": "formation energy and charge levels of a defect in a 2D semiconductor or insulator", "host": "monolayer WS₂ (2H)", "formula": "WS2", "defect": "Br on a site of S", "symbol": "Br_S", "series": ["Atoms on a site of S, in monolayer WS₂, with what is put in changing", "Monolayers with Br on the site of an anion, with the host changing", "Br_S in monolayer WS₂, with the biaxial strain changing"], "method": "Plane-wave PAW DFT in our DFT code, on a free-standing monolayer that repeats only in its plane, with no symmetry and no vibrations. r²SCAN+rVV10 made 61 rough relaxations in a cell of 48 sites at one k-point, from different sites, remade bonds, random moves and net spins, and from the lowest neutral shapes among 120 relaxations in the learned potential PET-MAD and in another. r²SCAN+rVV10 relaxed the lowest few at each charge in the main cell of 108 sites at Γ, and HSE06, which has no dispersion here, relaxed the lowest few of those, and each charge's shape at the next. r²SCAN+rVV10 also tried HSE06's lowest. rev-vdW-DF2 relaxed only r²SCAN+rVV10's lowest, or failing that HSE06's. Each of these three functionals has its own lattice, which is held. Forces were brought under 0.025 eV/Å. The charges from −2 to +2 were tried. The screened hybrid is a single point on HSE06's structure. It is r²SCAN with a share of exact exchange that follows the sheet's calculated screening, from 7% at short range to 100% at long range. Spin–orbit coupling is only in the values that name it, which are single points with any moment along the normal. Each listed charge's lowest state in the main cell was tested by our DFT code's search for lower electronic states. A charged cell is corrected to a lone defect by our own form of the dielectric-slab correction (after Komsa and others, Phys. Rev. X 4, 031044), with r²SCAN+rVV10's static polarisabilities and the far atoms' potentials. The large cell has 243 sites.", "lab_check_and_known_error": "This kind missed its lab check for levels, sites and ionisation energies, and passed it for the type of doping. The levels were measured by tunnelling in Mo and W dichalcogenides on substrates, while these sheets are free, and are themselves uncertain by 0.1 to 0.35 eV. With spin–orbit shifts added, HSE06's one-electron levels missed 21 measured depths by 0.30 eV on average (14% of the gap, against a mark of 10%), mostly by being shallower, and ordered 87% of clearly different pairs rightly. Its charge transition levels missed 12 by 0.29 eV (15%), the screened hybrid's by 0.27 (14%), and both ordered only 55% rightly. HSE06 had the measured type of doping in 24 of 26 cases, and the site, shape or spin in 10 of 14, some of them measured on thicker crystals, and two hosts' ionisation energies missed by 3% on average. Before doubtful measurements were set aside those were 25 of 29, 10 of 15 and, for three hosts, 6%. No formation energy was checked against a measurement. In r²SCAN+rVV10, and mostly in Mo and W dichalcogenides, a cell about twice as large moved formation energies and levels by 0.02 eV on average (under 1% of the mean energy or gap), though a shallow carrier's can move by 0.2. In that functional VASP repeated 49 formation energies to 0.02 eV on average (0.7% of their mean size), and 99 levels to under 0.01 eV (0.3% of the gap). In 59 cases from across this kind, a search with three times the starts found an HSE06 state that was over 0.1 eV lower (4% of a typical gap) at 10 of 195 charges, by up to 0.85 eV, though at none in a Mo or W dichalcogenide.", "definitions": "A defect counts as named while its guests stay near their sites and no other atom leaves its own by most of a bond. Other defects of the same atoms, such as swaps, weren't searched in full. Charge transition levels are thermodynamic, between the lowest shapes and spins found at each charge, and include the weakly screened energy of charging a sheet in vacuum. Of the band gaps, only the screened hybrid's and G₀W₀'s have that energy too, so a level just beyond another method's edge (a negative depth) can be inside a free sheet's gap. The screened hybrid's depths can be a few tenths of an eV too large, as its gap is mostly wider than G₀W₀'s and lacks spin–orbit coupling. A substrate or a dielectric would narrow the gap, and make donors and acceptors shallower. A carrier spreads over the cell if its mean weight on the outer half of the atoms is over 60% of that on all. A charge that is only such a carrier isn't counted, and a method that doesn't hold a charge has no value for its levels. A defect that is positive at mid-gap acts as a donor, and one that is negative as an acceptor, while a neutral one may still be a deep trap. There two charges are given where a level lies within 0.1 eV, and a neutral defect's spread carrier counts as given up. The screening length is 2π times the in-plane polarisability. One-electron levels are Kohn–Sham eigenvalues above that method's valence band, aligned by the far atoms with no charge correction. They're among the ten bands on either side of the last filled one, less those that spread over the cell. Without spin or spin–orbit coupling each holds two electrons. HSE06's solid reservoirs have r²SCAN+rVV10's cells, which are scaled to its own minimum unless they hold layers, chains or molecules. In a limit that is rich in one of the host's elements, the monolayer sets the other's, and no further compound is considered. A method in which the monolayer is unstable against its elements has no such limits. Heights count from the bent sheet, and nearest atoms are in Å from the defect's middle, with z along the normal. Moments are Hirshfeld's. A small v is a vacancy.", "notes": ["At the charge +2, r²SCAN+rVV10 didn't hold a further hole at the defect.", "At the charge -2 an atom drifted away from the sheet in at least one method, so the levels and the stable charges leave it out."], "host_values": {"lattice_constants_Å": {"HSE06": [3.159], "r²SCAN+rVV10": [3.17], "rev-vdW-DF2": [3.173]}, "bonds_in_HSE06_Å": {"W–S": [2.4]}, "band_gap_eV": {"HSE06": 2.36, "screened hybrid": 2.93, "r²SCAN+rVV10": 1.97, "rev-vdW-DF2": 1.86, "r²SCAN+rVV10 with spin–orbit coupling": 1.71, "G₀W₀ from r²SCAN, on HSE06's structure": 2.7}, "valence_band_from_the_vacuum_eV": {"HSE06": -6.11, "screened hybrid": -6.43, "r²SCAN+rVV10": -5.95, "rev-vdW-DF2": -5.93, "r²SCAN+rVV10 with spin–orbit coupling": -5.72}, "static_screening_length_in_r²SCAN+rVV10_Å": 37.7, "formation_energy_eV_per_formula_unit": {"HSE06": -2.74, "r²SCAN+rVV10": -2.55, "rev-vdW-DF2": -2.49}}, "formation_energy_when_neutral_eV": {"from solid Br (Cmce) and α-S": {"HSE06": 2.28, "r²SCAN+rVV10": 2.24, "rev-vdW-DF2": 2.25, "r²SCAN+rVV10 in the large cell": 2.24}, "on the two limits": "They are lower bounds, since a guest's own compounds with the host's elements may form first, which can raise them by several eV.", "W-rich, with Br from solid Br (Cmce)": {"HSE06": 0.9, "r²SCAN+rVV10": 0.96, "rev-vdW-DF2": 1.01}, "S-rich, with Br from solid Br (Cmce)": {"HSE06": 2.28, "r²SCAN+rVV10": 2.24, "rev-vdW-DF2": 2.25}}, "charge_with_the_Fermi_level_at_mid_gap": {"HSE06": "+1", "screened hybrid": "+1", "r²SCAN+rVV10": "+1", "rev-vdW-DF2": "+1"}, "charges_stable_within_the_gap": {"HSE06": [1, 0], "screened hybrid": [1, 0, -1]}, "charge_transition_levels": [{"transition": "(+1/0)", "from_the_vacuum_eV": {"HSE06": -4.63, "screened hybrid": -4.68, "r²SCAN+rVV10": -4.68, "rev-vdW-DF2": -4.75, "r²SCAN+rVV10 with spin–orbit coupling": -4.69, "r²SCAN+rVV10 in the large cell": -4.68}, "above_the_valence_band_eV": {"HSE06": 1.48, "screened hybrid": 1.75, "r²SCAN+rVV10": 1.27, "rev-vdW-DF2": 1.18, "r²SCAN+rVV10 with spin–orbit coupling": 1.03, "r²SCAN+rVV10 in the large cell": 1.28}, "below_the_conduction_band_eV": {"HSE06": 0.88, "screened hybrid": 1.17, "r²SCAN+rVV10": 0.7, "rev-vdW-DF2": 0.68, "r²SCAN+rVV10 with spin–orbit coupling": 0.68, "r²SCAN+rVV10 in the large cell": 0.7}}, {"transition": "(0/-1)", "from_the_vacuum_eV": {"HSE06": -3.71, "screened hybrid": -3.77, "r²SCAN+rVV10": -3.82, "rev-vdW-DF2": -4.05, "r²SCAN+rVV10 with spin–orbit coupling": -3.83, "r²SCAN+rVV10 in the large cell": -3.82}, "above_the_valence_band_eV": {"HSE06": 2.41, "screened hybrid": 2.67, "r²SCAN+rVV10": 2.14, "rev-vdW-DF2": 1.88, "r²SCAN+rVV10 with spin–orbit coupling": 1.89, "r²SCAN+rVV10 in the large cell": 2.13}, "below_the_conduction_band_eV": {"HSE06": -0.05, "screened hybrid": 0.26, "r²SCAN+rVV10": -0.16, "rev-vdW-DF2": -0.01, "r²SCAN+rVV10 with spin–orbit coupling": -0.18, "r²SCAN+rVV10 in the large cell": -0.16}}], "agreement_of_the_methods": "HSE06, r²SCAN+rVV10 and rev-vdW-DF2 agree on the sign of the formation energy from the elements, and span 0.04 eV, or 2% of the largest. HSE06, screened hybrid, r²SCAN+rVV10 and rev-vdW-DF2 agree on its charge at mid-gap. From the vacuum, the 4 functionals' (+1/0) levels span 0.12 eV, or 5% of HSE06's gap. From the vacuum, the 4 functionals' (0/-1) levels span 0.34 eV, or 14% of HSE06's gap.", "states": [{"charge": 1, "method": "HSE06", "net_spin_μB": 0, "structure": "One Br lies 0.25 Å outwards from a site of S, with 3 W at 2.59 Å.", "Bader_charges_e": ["Br -0.38"], "one_electron_levels_in_the_gap_eV": {"HSE06": ["2.22 (×2): empty, 68% on W, 26% on S, 6% on Br"], "r²SCAN+rVV10 with spin–orbit coupling": ["1.45 (×2): empty", "1.56 (×2): empty"]}, "charge_correction_eV": 0.81, "nearest_atoms": ["Br 0.00 0.00 1.86", "W 0.00 -1.86 0.06", "W -1.61 0.93 0.06", "W 1.61 0.93 0.06", "S 0.00 0.00 -1.44", "S -1.60 2.77 1.60", "S 1.60 -2.77 1.60", "S 3.20 0.00 1.60", "S 1.60 2.77 1.60", "S -3.20 0.00 1.60", "S -1.60 -2.77 1.60"]}, {"charge": 0, "method": "HSE06", "net_spin_μB": 1, "structure": "One Br lies 0.44 Å outwards and 0.17 Å sideways from a site of S, with 3 W at 2.62 (×2) and 2.96 Å.", "largest_moments_μB": ["W 0.60", "Br 0.12", "W 0.07", "W 0.07"], "Bader_charges_e": ["Br -0.42"], "one_electron_levels_in_the_gap_eV": {"HSE06": ["1.20: up, filled, 59% on W, 27% on S, 14% on Br"], "r²SCAN+rVV10 with spin–orbit coupling": ["1.11: filled", "1.66 (×2): empty"]}, "nearest_atoms": ["Br 0.00 0.00 2.04", "W 0.14 -1.76 0.10", "W -1.45 1.00 0.10", "W 1.80 1.04 -0.07", "S 0.13 0.08 -1.44", "S -3.07 0.08 1.61", "S -1.46 -2.70 1.61", "S 1.75 2.81 1.55", "S 3.31 0.11 1.55", "S -1.44 2.86 1.61", "S 1.76 -2.67 1.61"]}, {"charge": -1, "method": "HSE06", "net_spin_μB": 0, "structure": "One Br lies 0.75 Å outwards and 0.34 Å sideways from a site of S, with 3 W at 2.71 (×2) and 3.30 Å.", "Bader_charges_e": ["Br -0.46"], "one_electron_levels_in_the_gap_eV": {"HSE06": ["1.42: filled, 60% on W, 29% on S, 11% on Br"], "r²SCAN+rVV10 with spin–orbit coupling": ["1.07 (×2): filled", "1.66 (×2): empty"]}, "charge_correction_eV": 0.79, "nearest_atoms": ["Br 0.00 0.00 2.34", "W 0.30 -1.56 0.14", "W -1.21 1.04 0.14", "W 1.89 1.08 -0.14", "S -2.91 0.17 1.62", "S -1.30 -2.61 1.62", "S 0.26 0.15 -1.53", "S 1.89 2.84 1.51", "S 3.41 0.21 1.51", "S 1.92 -2.55 1.61", "S -1.25 2.93 1.61"], "next_states_found": [{"higher_by_eV": {"HSE06": 0.06}, "net_spin_μB": 2, "structure": "One Br lies 0.73 Å outwards and 0.22 Å sideways from a site of S, with 3 W at 2.68 and 3.09 (×2) Å."}]}], "run_times": ["r²SCAN+rVV10 single point in our DFT code (48 atoms): 13 s on 4 vCPUs (AMD EPYC).", "r²SCAN+rVV10 rough relaxations of the search, up to eight in turn, in our DFT code, 18 runs (48 atoms): 19 to 4,890 s each on 4 vCPUs (AMD EPYC, Intel Xeon).", "relaxations with a learned potential, and not DFT (48 atoms): 5 s on one shared H100.", "relaxations with the learned potential PET-MAD, and not DFT (48 atoms): 84 s on 16 vCPUs (Intel Xeon).", "r²SCAN+rVV10 single point in our DFT code, 5 runs (108 atoms): 21 to 47 s each on 16 vCPUs (AMD EPYC).", "r²SCAN+rVV10 relaxation in our DFT code, 7 runs (108 atoms): 28 to 2,185 s each on 16 vCPUs (AMD EPYC, Intel Xeon).", "HSE06 single point in our DFT code (108 atoms): 15 s on one H200.", "HSE06 relaxation in our DFT code, 3 runs (108 atoms): 10 to 27 s each on one H100.", "HSE06 relaxation in our DFT code, 5 runs (108 atoms): 12 to 16 s each on one H200.", "HSE06 search for a lower electronic state in our DFT code, 3 runs (108 atoms): 31 to 44 s each on one H200.", "r²SCAN+rVV10 search for a lower electronic state in our DFT code, 3 runs (108 atoms): 125 to 297 s each on 16 vCPUs (AMD EPYC).", "screened hybrid single point in our DFT code (108 atoms): 20 s on one H200.", "screened hybrid single point with a search for a lower electronic state in our DFT code, 2 runs (108 atoms): 31 to 36 s each on one H200.", "rev-vdW-DF2 single point in our DFT code (108 atoms): 19 s on 16 vCPUs (AMD EPYC).", "rev-vdW-DF2 relaxation with a search for a lower electronic state in our DFT code, 3 runs (108 atoms): 37 to 208 s each on 16 vCPUs (AMD EPYC).", "r²SCAN+rVV10 spin–orbit single point in our DFT code (108 atoms): 9 s on one H200.", "r²SCAN+rVV10 spin–orbit single point with a search for a lower electronic state in our DFT code, 3 runs (108 atoms): 13 to 25 s each on one H200.", "r²SCAN+rVV10 single point in our DFT code (243 atoms): 12 s on one H100.", "r²SCAN+rVV10 relaxation in our DFT code (243 atoms): 12 s on one H100.", "screened hybrid single point with a search for a lower electronic state in our DFT code (108 atoms): 68 s on one H100.", "r²SCAN+rVV10 relaxation in our DFT code, 2 runs (243 atoms): 15 to 25 s each on one H200.", "HSE06 search for a lower electronic state in our DFT code (108 atoms): 32 s on one H100."]}